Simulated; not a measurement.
{"formula": "FePd5Pt6", "space_group": "Cmmm", "property": "magnetocrystalline anisotropy and orbital moments", "method": {"name": "r²SCAN with spin–orbit coupling, in the projected form, by second variation, summed by tetrahedra", "program": "dft", "known_error": "On 20 ferromagnetic metals in our tests, given their measured structures and orders, it had the measured easy direction for 16 and the anisotropy constant within a factor of two for 10, but another order can reverse its sign. r²SCAN has no unique form for spins that can tilt. On 60 random magnets with small cells, in the DFT code but with smearing, older PAW data and coarser k-meshes, the spin–orbit part in its multicollinear form, which we trust less, differed from the projected form's by a median of 21%, and had the other sign for 6. In the projected form, second variation came within 10% of self-consistent runs for 56 of the 58 of those that had both."}, "notes": ["The anisotropy field is 2K/M, the magnetic hardness is √(K/μ₀M²), and the bound on the energy product is for a coercivity as large as that field.", "With so heavy an element, second variation can be a third off a self-consistent result.", "The anisotropy is for 0 K, and includes the dipolar energy. We haven't tested the orbital moments against measurements.", "An element's sites are numbered as they come in the structure.", "The remaining notes are on the crystal's structure and ground state.", "r²SCAN puts the magnetic metals Cr, Fe and Co too low in energy beside many of their compounds, so one that has been made can seem unstable, most of all where that element is among its competing phases.", "r²SCAN can give a metal moments that are too large, or that the real one lacks, and can choose the wrong order."], "values": {"anisotropy_constant_MJ_per_m3": 3.43, "anisotropy_energy_meV_per_magnetic_atom": 3.8, "easy_axis": "c", "hard_axis": "b", "direction_is_clear_of_the_k_point_error": true, "anisotropy_field_T": 19, "magnetic_hardness_parameter": 4.46, "bound_on_the_energy_product_kJ_per_m3": 43, "spin_magnetisation_T": 0.47, "orbital_moments_μB": {"spins along c": {"Fe": 0.075, "Pd1": 0.016, "Pd2": -0.001, "Pd3": 0.018, "Pt1": 0.085, "Pt2": 0.083}, "spins along a": {"Fe": 0.078, "Pd1": -0.021, "Pd2": -0.023, "Pd3": 0.003, "Pt1": 0.139, "Pt2": 0.112}}}, "structure": {"cell": {"a": 3.887, "b": 11.706, "c": 7.866}, "sites": [["Fe", "2a", 0, 0, 0], ["Pd", "2d", 0, 0, 0.5], ["Pd", "4i", 0, 0.3366, 0], ["Pd", "4j", 0, 0.3347, 0.5], ["Pt", "4l", 0, 0.5, 0.2412], ["Pt", "8n", 0, 0.1651, 0.2461]], "relaxed_in": "r²SCAN", "starting_structure": "a guess, made by putting other elements into another crystal's structure, and relaxing or resizing it with learned potentials"}, "ground_state": {"method": "r²SCAN", "program": "dft", "energy_above_hull_meV_per_atom": 4, "magnetic_order": "ferromagnetic"}, "notes_on_the_results": {"notes": ["Spin–orbit coupling is added to the collinear state by second variation. In r²SCAN the spin moments within atomic spheres are Fe 3.57, Pd1 0.26, Pd2 0.37, Pd3 0.34, Pt1 0.39, Pt2 0.35 μB. The magnetic atoms are taken to be those of Fe.", "The easiest direction is c. Spins along a cost 3.84 meV per magnetic atom more, and along b, the hardest, 6.62. The barrier between the first two is K = 3.43 MJ/m³, to within about 0.14 from the k-points and how they are summed.", "In meV per magnetic atom, the energy along a less that along c is made of +3.94 from spin–orbit coupling in second variation with smearing, −0.07 from removing the smearing and −0.03 from the dipolar fields between the atoms (without a sample's shape). Half the change in each element's spin–orbit energy is Fe −0.49, Pd +0.15, Pt +3.46. That splits what two elements cause together equally between them, and would add up to the first part if second order were exact.", "Orbital moments are means over a site's atoms, projected on orthogonalised (Löwdin) atomic orbitals, in second variation, and positive where parallel to the atom's spin.", "The dipolar part is summed over the spin density of the run without spin–orbit coupling. It leaves out each atom's field on itself, taking an atom to be all the points that lie nearest to it.", "In its projected form, r²SCAN sees the spin density only along the direction that is being tested, so a tilt of the spins away from that direction has no exchange field.", "The finest k-mesh has 8,100 points. The directions' energies are summed on it by tetrahedra, which have no smearing but converge more slowly with the k-mesh. The density, the spin and orbital moments and the elements' shares have a Gaussian smearing of 0.1 eV. The PAW data and the cutoff, of 627 eV, are the defaults of the DFT code."]}, "run_times": {"this_property": ["r²SCAN single point (12 atoms, 300 k-points, spin-polarised): 88 s on 8 vCPUs (Intel Xeon).", "NumPy and SciPy, dipolar sum over the spin density: 5 s on 8 vCPUs (Intel Xeon).", "r²SCAN single point with force-theorem magnetic anisotropy, continued from the converged state, 2 runs (12 atoms, 300 k-points, spin-polarised): 11 min (2,400-point k-mesh for the non-self-consistent bands) and 18 min (8,100-point k-mesh for the non-self-consistent bands) on 8 vCPUs (Intel Xeon).", "Together these used 4.1 vCPU-hours."]}}